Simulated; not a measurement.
{"formula": "Sr4CaTe5", "space_group": "I4/mmm", "property": "phonon spectrum", "method": {"name": "harmonic phonons by finite displacements in r²SCAN+rVV10", "program": "The DFT code for the forces and phonopy 4.13 for the interpolation, with our own scripts for the force constants and sums", "known_error": "In our tests of r²SCAN on insulators without moments, the highest optical frequency at Γ, without any longitudinal shift, was typically 1.3% from the measured one (91 crystals) and the entropy at 298 K 1.2% (62), with nine in ten within about 6 and 4%, but one soft polar mode was 30% too low."}, "notes": ["The force constants are from frozen waves at 4 distinct wavevectors, on a superlattice that is at least 9 Å across.", "The LO–TO splitting is from Born charges and ε∞ found by perturbation theory with r²SCAN.", "The optical frequencies at Γ are without the shift of the longitudinal modes.", "On a superlattice under 10 Å across the displacements may be off by 5% or more, since it has few of the long waves on which they rest.", "The sums over the modes are given whether or not the crystal survives to each temperature, and leave out anharmonicity and thermal expansion.", "An instability between the calculated wavevectors could be missed, as could a weak one to a uniform strain.", "The Debye temperature is that of a Debye spectrum with the same mean frequency, and can lie far from the usual one, which rests on the sound waves.", "The dispersion's lines are in the reciprocal axes of the conventional cell, and run from Γ up to the wave that doubles the primitive cell. A point with * is interpolated, which is least sure for the lowest branches, and can make a real mode imaginary. At ζ = 0 the longitudinal modes have their shift for that direction. On a superlattice under 10 Å across, a low mode with * can be off by half or more, as one was in our test of HfVGe.", "Wavevectors q are in the reciprocal axes of the conventional cell.", "The values leave out spin–orbit coupling.", "The remaining notes are on the crystal's structure and ground state.", "The gap in r²SCAN+rVV10 is typically 20 to 30% too narrow, by our tests.", "With spin–orbit coupling a gap in r²SCAN+rVV10 is usually too narrow, so it needn't be nearer the real one than the gap without."], "structure": {"cell": {"a": 4.676, "c": 33.005}, "sites": [["Sr", "4e", 0, 0, 0.199], ["Sr", "4e", 0, 0, 0.4011], ["Ca", "2a", 0, 0, 0], ["Te", "2b", 0, 0, 0.5], ["Te", "4e", 0, 0, 0.0974], ["Te", "4e", 0, 0, 0.3002]], "relaxed_in": "r²SCAN+rVV10", "starting_structure": "a calculated one from the Alexandria database"}, "values": {"has_imaginary_modes": false, "highest_frequency_cm-1": 195, "optical_frequencies_at_gamma_cm-1": [33, 33, 34, 34, 48, 48, 51, 51, 79, 82, 87, 90, 121, 121, 123, 124, 129, 129, 130, 130, 131, 131, 131, 131, 140, 144, 176], "highest_longitudinal_frequency_at_gamma_cm-1": 195, "frequencies_at_zone_boundary_cm-1": {"q = (0, 0, 1)": [18, 18, 18, 18, 42, 42, 43, 43, 44, 44, 52, 52, 76, 101, 107, 121, 121, 123, 124, 129, 129, 130, 130, 131, 131, 131, 131, 146, 159, 194], "q = (1/2, 1/2, 0)": [51, 51, 54, 56, 61, 64, 65, 67, 69, 72, 73, 77, 77, 88, 92, 115, 117, 122, 122, 124, 133, 133, 135, 135, 137, 137, 138, 138, 138, 158], "q = (1/2, 0, 1/2)": [58, 61, 68, 73, 78, 86, 91, 91, 92, 93, 96, 101, 101, 102, 102, 102, 106, 106, 107, 110, 110, 114, 117, 131, 132, 143, 147, 152, 176, 179]}, "dispersion_cm-1": {"(ζ, 0, 0)": {"ζ = 0": [0, 0, 0, 33, 33, 34, 34, 48, 48, 51, 52, 79, 81, 87, 90, 121, 123, 124, 124, 129, 130, 130, 131, 131, 131, 131, 140, 144, 176, 177], "ζ = 1/2*": [57, 65, 68, 69, 79, 87, 91, 91, 92, 93, 94, 101, 101, 102, 102, 104, 105, 107, 107, 109, 110, 113, 119, 128, 135, 141, 149, 151, 176, 179], "ζ = 1": [18, 18, 18, 18, 42, 42, 43, 43, 44, 44, 52, 52, 76, 101, 107, 121, 121, 123, 124, 129, 129, 130, 130, 131, 131, 131, 131, 146, 159, 194]}, "(ζ, ζ, 0)": {"ζ = 0": [0, 0, 0, 33, 33, 34, 34, 48, 48, 51, 52, 79, 81, 87, 90, 121, 123, 124, 124, 129, 130, 130, 131, 131, 131, 131, 140, 144, 176, 177], "ζ = 1/4*": [41, 42, 54, 56, 66, 69, 70, 75, 75, 85, 85, 97, 97, 98, 98, 100, 103, 114, 115, 128, 129, 131, 135, 136, 137, 137, 140, 142, 157, 170], "ζ = 1/2": [51, 51, 54, 56, 61, 64, 65, 67, 69, 72, 73, 77, 77, 88, 92, 115, 117, 122, 122, 124, 133, 133, 135, 135, 137, 137, 138, 138, 138, 158]}, "(0, 0, ζ)": {"ζ = 0": [0, 0, 0, 33, 33, 34, 34, 48, 48, 51, 51, 79, 82, 87, 90, 121, 121, 124, 129, 129, 130, 130, 131, 131, 131, 131, 139, 144, 155, 195], "ζ = 1/2*": [9, 9, 22, 26, 26, 39, 39, 47, 47, 52, 52, 63, 79, 94, 101, 121, 121, 122, 129, 129, 130, 130, 131, 131, 131, 131, 133, 145, 157, 194], "ζ = 1": [18, 18, 18, 18, 42, 42, 43, 43, 44, 44, 52, 52, 76, 101, 107, 121, 121, 123, 124, 129, 129, 130, 130, 131, 131, 131, 131, 146, 159, 194]}}, "density_of_states": {"bin_width_cm-1": 10, "percent_of_modes": [0, 0, 1, 1, 3, 7, 10, 10, 8, 8, 6, 11, 10, 13, 4, 2, 2, 3, 0, 0]}, "mean_frequency_cm-1": 102, "mean_frequency_by_element_cm-1": {"Sr": 110, "Ca": 137, "Te": 90}, "debye_temperature_of_the_mean_frequency_K": 197, "widest_gap_cm-1": 0, "zero_point_energy_meV_per_atom": 19.1, "vibrational_free_energy_meV_per_atom": {"50 K": 18, "100 K": 11, "200 K": -18, "298 K": -59, "600 K": -228, "1000 K": -512}, "vibrational_entropy_J_per_K_mol_atoms": {"50 K": 7.3, "100 K": 19.3, "200 K": 34.8, "298 K": 44.5, "600 K": 61.7, "1000 K": 74.4}, "isochoric_heat_capacity_J_per_K_mol_atoms": {"50 K": 13.0, "100 K": 20.6, "200 K": 23.7, "298 K": 24.4, "600 K": 24.8, "1000 K": 24.9}, "isochoric_specific_heat_at_298_K_J_per_g_K": 0.237, "mean_on_site_force_constant_N_per_m": {"Sr": 68, "Ca": 47, "Te": 67}, "rms_displacement_along_one_axis_at_298_K_Å": {"Sr": 0.106, "Ca": 0.121, "Te": 0.104}, "rms_displacement_along_one_axis_at_0_K_Å": {"Sr": 0.045, "Ca": 0.058, "Te": 0.041}, "rms_displacement_by_axis_at_298_K_Å": {"Sr": {"c": 0.108, "perpendicular to c": 0.105}, "Ca": {"c": 0.11, "perpendicular to c": 0.126}, "Te": {"c": 0.103, "perpendicular to c": 0.105}}}, "ground_state": {"method": "r²SCAN+rVV10", "program": "dft", "energy_above_hull_meV_per_atom": 10, "magnetic_order": "none"}, "notes_on_the_results": {"notes": ["The zone's boundary is listed only where a wave doubles the cell. The softest mode there has 59% of its kinetic energy on Te and 41% on Sr, and moves the atoms mostly perpendicular to c.", "The spectrum has no gap wider than 6 cm⁻¹."]}, "run_times": {"this_property": ["r²SCAN+rVV10 single point (10 atoms, 200 k-points): 35 s on 4 vCPUs (AMD EPYC).", "r²SCAN+rVV10 single point, 35 runs: from 17 s (10 atoms, 200 k-points) to 79 s (20 atoms, 100 k-points) on 16 vCPUs (AMD EPYC), summing to 23 min.", "r²SCAN DFPT permittivity and Born charges with their ground state (10 atoms, 49 k-points, further k-points of its own for the field's response): 20 s on 16 vCPUs (AMD EPYC).", "phonopy, phonon spectrum and thermal properties from given force constants (10 atoms): 2 s on 4 vCPUs (Intel Xeon).", "phonopy, phonon density of states from given force constants (10 atoms): 2 s on 4 vCPUs (AMD EPYC).", "phonopy, phonon dispersion from given force constants (10 atoms): 1 s on 4 vCPUs (Intel Xeon).", "Together these used 6.2 vCPU-hours."]}}